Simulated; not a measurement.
{"formula": "TiNiSn", "space_group": "F-43m", "property": "relaxed structure and ground state", "method": {"name": "PBE", "program": "VASP 6.6.1", "in_general": "The crystal is relaxed with density functional theory in VASP, a plane-wave PAW code, using PBE, a GGA functional, with spin. DFT starts from a learned potential's guess (PET-MAD or PET-OMat) where that lies near the starting structure, and from the starting structure too where the guess goes far. A few collinear magnetic orders are tried wherever a moment survives, and the relaxation keeps the starting symmetry unless such an order lowers it. All this is at 0 K, for perfectly ordered crystals, without zero-point energy, spin–orbit coupling, a Hubbard U or long-range dispersion forces. VASP gives the energies, forces and stresses, and our own optimiser moves the atoms and the cell, with the stress corrected for the finite cutoff."}, "structure": {"cell": {"a": 5.951}, "sites": [["Ti", "4a", 0, 0, 0], ["Ni", "4c", 0.25, 0.25, 0.25], ["Sn", "4b", 0.5, 0.5, 0.5]], "relaxed_in": "PBE", "starting_structure": "a calculated one from the Materials Project", "before_relaxation": {"space_group": "F-43m", "cell": {"a": 5.907}, "sites": [["Ti", "4a", 0, 0, 0], ["Ni", "4c", 0.25, 0.25, 0.25], ["Sn", "4b", 0.5, 0.5, 0.5]]}}, "values": {"volume_Å3_per_atom": 17.56, "density_g_per_cm3": 7.1, "formation_energy_eV_per_atom": -0.535, "band_gap_eV": 0.45, "least_direct_gap_eV": 1.2, "magnetic_order": "none"}, "notes_on_the_results": {"notes": ["Relaxed TiNiSn: space group F-43m, 3 atoms in the primitive cell, 17.56 Å³ per atom, 7.10 g/cm³", "Neighbours: Ti has 4 Ni at 2.58 Å and 6 Sn at 2.98 Å. Ni has 4 Sn at 2.58 Å and 4 Ti at 2.58 Å. Sn has 4 Ni at 2.58 Å and 6 Ti at 2.98 Å.", "Formation energy: −0.535 eV per atom, from hcp Ti (space group P6_3/mmc), ferromagnetic fcc Ni (space group Fm-3m) and grey Sn (space group Fd-3m).", "Magnetism: no moments survive from a start with parallel spins.", "Band gap (PBE): 0.45 eV, indirect, from Γ to X. The least direct gap is 1.20 eV, at X."]}, "run_times": {"this_calculation": ["VASP, PBE single point, 3 runs (3 atoms): from 12 s (7×7×7 k-mesh) to 20 s (5×5×5 k-mesh, spin-polarised, light settings) on 16 vCPUs, summing to 45 s.", "The learned potential PET-OMat, finite-difference Hessian to precondition DFT's relaxation (3 atoms): 7 s on 4 vCPUs (Intel Xeon).", "VASP, PBE relaxation (3 atoms, 6×6×6 k-mesh, 2 steps): 16 s on 16 vCPUs (AMD EPYC).", "VASP, PBE single point with band energies (3 atoms, 7×7×7 k-mesh, bands at 137 k-points): 24 s on 16 vCPUs (AMD EPYC).", "Together these used 23 vCPU-minutes."]}}